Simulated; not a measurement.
{"formula": "K2Np2TiS6", "space_group": "C2/m", "property": "band gap", "method": {"name": "HSE06, without phonons or spin–orbit coupling", "program": "dft", "known_error": "We have no test on such magnets, and in our tests on four magnetic dioxides of actinides HSE06 missed the measured gap by 0.3 eV on average."}, "notes": ["The least direct gap is taken within one spin.", "HSE06 can hold up moments and open a false gap in a compound that is really a metal, as many with one d electron or a mixed valence are.", "HSE06 with spin–orbit coupling isn't set up here for magnets.", "Spin–orbit coupling, which is left out, splits a partly filled f shell, and may change this gap markedly.", "Coordinates of k are in the reciprocal axes of the conventional cell.", "The remaining notes are on the crystal's structure and ground state.", "A partly filled 5f shell has several states in r²SCAN, and a calculation can end in one that is up to 0.1 eV per atom above the lowest, with another gap and another ranking of the magnetic orders.", "The ground state's moments on neptunium are the spins alone, without the orbital moments that spin–orbit coupling brings. The real moments on neptunium, and their order, may be quite different, or they may vanish.", "r²SCAN puts the filled 5f levels of neptunium too high and the empty ones too low, which can close a gap, and then makes its magnetic order unreliable.", "r²SCAN+rVV10 can give a metal moments that are too large, or that the real one lacks, and can choose the wrong order."], "caution": "The crystal's structure or ground state is in some doubt; see the notes after the results.", "structure": {"cell": {"a": 6.811, "b": 11.612, "c": 7.723, "beta": 107.42}, "sites": [["K", "4g", 0, 0.172, 0], ["Np", "4h", 0, 0.3338, 0.5], ["Ti", "2c", 0, 0, 0.5], ["S", "4i", 0.2347, 0, 0.3061], ["S", "8j", 0.2204, 0.1533, 0.6955]], "relaxed_in": "r²SCAN+rVV10", "starting_structure": "a calculated one from the Alexandria database"}, "values": {"band_gap_eV": 0.38, "gap_type": "indirect", "valence_top_at": "Γ", "conduction_bottom_at": "zone-boundary point k = (0, 1, 0)", "least_direct_gap_eV": 0.71, "least_direct_gap_at": "Γ", "band_gap_with_spin_orbit_eV": null}, "ground_state": {"method": "r²SCAN+rVV10", "program": "dft", "energy_above_hull_meV_per_atom": 53, "band_gap_eV": 0.0, "band_gap_with_spin_orbit_eV": 0.0, "magnetic_order": "ferromagnetic", "kind_of_order_is_decided_in_this_method": false}, "notes_on_the_results": {"notes": ["Both edges belong to the majority spin.", "The remaining notes are on the crystal's structure and ground state.", "The magnetic order is undecided, since the lowest states are too close to rank with confidence.", "The ground state's bands, in r²SCAN+rVV10, touch or overlap only slightly, and that functional can close a real gap.", "Spin–orbit coupling takes the ground state's density of states at the Fermi level from 0.10 to 0.36 per eV per atom."]}, "run_times": {"this_property": ["HSE06 single point with band energies, 2 runs (11 atoms, 63 k-points, spin-polarised): 40 min (bands at 6 k-points) and 44 min (bands at 5 k-points) on 16 vCPUs (Intel Xeon).", "HSE06 single point with band energies (11 atoms, 63 k-points, bands at 6 k-points, spin-polarised): 5.0 min on 32 vCPUs (AMD EPYC).", "PBEsol+U single point, 2 runs (11 atoms, 12 k-points, spin-polarised): 17 to 22 s each on 4 vCPUs (Intel Xeon).", "PBEsol+U search for the lowest filling of the orbitals (11 atoms, 12 k-points, spin-polarised, light settings): 1.8 min on 4 vCPUs (Intel Xeon).", "Together these used 25 vCPU-hours."]}}